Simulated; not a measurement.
{"formula": "Cs4(O2)3", "space_group": "P1", "property": "band gap", "method": {"name": "HSE06, without phonons or spin–orbit coupling", "program": "dft", "known_error": "In our tests HSE06 and r²SCAN disagreed on which magnets are half-metals, as on Co₂MnSi and Co₂FeSi, and we have no test of one spin's gap against measurement."}, "notes": ["HSE06 exaggerates a metal's splitting of the spins, and can make a half-metal of one that really has no such gap, or no moments.", "The calculation keeps the crystal's symmetry, so it could miss a gap that needs orbitals or charges to order, or atoms to pair.", "The remaining notes are on the crystal's structure and ground state.", "r²SCAN can give a metal moments that are too large, or that the real one lacks, and can choose the wrong order."], "caution": "The crystal's structure or ground state is in some doubt; see the notes after the results.", "structure": {"cell": {"a": 8.321, "b": 8.47, "c": 8.507, "alpha": 109.19, "beta": 109.6, "gamma": 108.74}, "sites": [["Cs", "1a", 0, 0, 0], ["Cs", "1a", 0.0087, 0.5066, 0.0055], ["Cs", "1a", 0.1073, 0.3999, 0.4907], ["Cs", "1a", 0.3866, 0.292, 0.8837], ["Cs", "1a", 0.4939, 0.9007, 0.0892], ["Cs", "1a", 0.5121, 0.9144, 0.602], ["Cs", "1a", 0.6183, 0.4088, 0.5049], ["Cs", "1a", 0.8894, 0.7895, 0.3865], ["O", "1a", 0.0534, 0.7126, 0.7275], ["O", "1a", 0.1896, 0.8842, 0.7617], ["O", "1a", 0.2286, 0.9232, 0.2885], ["O", "1a", 0.2565, 0.0843, 0.43], ["O", "1a", 0.2953, 0.4145, 0.2233], ["O", "1a", 0.4393, 0.5796, 0.2582], ["O", "1a", 0.5388, 0.6465, 0.7845], ["O", "1a", 0.6796, 0.6428, 0.9246], ["O", "1a", 0.7354, 0.1968, 0.0254], ["O", "1a", 0.7604, 0.3493, 0.1752], ["O", "1a", 0.7935, 0.1188, 0.5004], ["O", "1a", 0.9428, 0.1694, 0.6735]], "relaxed_in": "r²SCAN", "starting_structure": "a calculated one from the Materials Project"}, "values": {"band_gap_eV": 0.0, "gap_of_one_spin_eV": 4.65, "sizes_of_the_largest_moments_within_atomic_spheres_μB": {"O": 0.27}}, "ground_state": {"method": "r²SCAN", "program": "dft", "energy_above_hull_meV_per_atom": 0, "band_gap_eV": 0.0, "magnetic_order": "ferromagnetic", "kind_of_order_is_decided_in_this_method": false}, "notes_on_the_results": {"notes": ["The bands touch, cross or nearly do, so any gap is under 0.05 eV.", "The band edges aren't followed once the gap has closed, so how far the bands overlap or have crossed is unknown.", "It is a half-metal in HSE06: the majority spin has a gap of 4.65 eV, with the Fermi level about 1.6 eV above the gap's lower edge.", "In r²SCAN it is a half-metal too.", "The remaining notes are on the crystal's structure and ground state.", "The crystal's relaxation began in space group I-43d with 20 atoms in the primitive cell, and didn't keep that symmetry.", "The magnetic order is undecided, since the lowest states are too close to rank with confidence.", "The crystal's O₂ or O₃ groups have unpaired electrons, which r²SCAN spreads into a band. The superoxides of K, Rb and Cs are really insulators (Kováčik et al., 2012, arXiv:1206.1423), and this crystal may well be one too."]}, "run_times": {"this_property": ["HSE06 single point with band energies (20 atoms, 36 k-points, bands at 15 k-points, spin-polarised): 2.0 min on 32 vCPUs (AMD EPYC)."]}}